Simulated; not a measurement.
{"material": "amorphous Si₄₃Y₂₆Zr₂₄B₇ oxide", "nominal_atomic_percent": {"B": 2.47, "O": 64.73, "Si": 15.17, "Y": 9.17, "Zr": 8.47}, "how_its_cells_were_made": "The learned potential PET-MAD-S 1.6 cooled 6 melts of about 99 atoms (starting temperature 4200 to 4500 K) at 120 K/ps, with its pressure corrected to DFT's, to 45% of their starting temperature, and then to 300 K in a few ps. VASP, in r²SCAN+rVV10 without spin, then relaxed each glass's atoms and volume at 0 K. Springs kept the hot anions from pairing. So fast a quench leaves more disorder than a real glass has, and the composition may really crystallise or unmix.", "cell": "Number 6 of 6. One cell's values scatter about the glass's.", "atoms_in_the_cell": {"B": 3, "O": 64, "Si": 15, "Y": 9, "Zr": 8}, "structure": {"method": "A learned potential's quench, last relaxed in r²SCAN+rVV10 by our DFT code.", "cubic_cell_side_angstrom": 11.001, "positions_angstrom": {"B": [[8.98, 7.33, 3.45], [5.94, 9.72, 1.86], [0.17, 6.64, 9.98]], "O": [[2.2, 10.36, 6.26], [9.1, 1.47, 2.69], [9.96, 1.73, 6.73], [9.21, 6.36, 5.81], [3.32, 1.98, 6.51], [5.62, 6.88, 0.14], [8.68, 7.4, 8.13], [9.43, 3.87, 4.92], [0.26, 9.96, 1.84], [10.91, 10.47, 8.19], [3.23, 7.4, 1.05], [0.95, 1.51, 1.55], [0.93, 6.78, 8.79], [3.7, 2.82, 3.95], [10.53, 8.6, 6.44], [5.44, 0.01, 4.47], [10.67, 7.64, 10.69], [5.14, 5.63, 5.98], [4.51, 10.94, 7.52], [8.17, 8.93, 6.02], [6.15, 2.68, 5.1], [6.45, 1.61, 2.78], [7.89, 5.23, 9.92], [8.1, 9.11, 10.17], [4.12, 4.89, 0.85], [5.88, 6.47, 8.49], [3.39, 6.11, 9.65], [5.69, 8.48, 2.51], [3.52, 8.57, 8.44], [9.02, 3.54, 8.4], [2.22, 7.18, 6.35], [6.92, 0.5, 10.44], [7.93, 0.72, 5.09], [1.02, 10.91, 10.54], [7.62, 7.36, 3.69], [10.44, 0.05, 4.96], [0.58, 3.75, 7.49], [6.4, 3.32, 8.64], [1.71, 7.65, 3.73], [7.21, 4.69, 1.88], [5.28, 8.47, 6.69], [9.62, 0.27, 0.44], [5.26, 5.67, 3.3], [3.22, 4.69, 7.44], [2.46, 3.5, 10.26], [1.99, 3.83, 1.88], [9.57, 6.06, 3.3], [0.09, 5.28, 10.33], [0.55, 5.49, 4.99], [5.98, 9.37, 9.05], [4.11, 2.4, 1.23], [8.01, 10.86, 8.1], [2.97, 5.49, 4.54], [8.12, 2.92, 10.87], [9.7, 8.43, 3.23], [4.72, 10.28, 1.61], [10.91, 1.94, 9.2], [4.33, 7.74, 4.42], [10.39, 3.7, 1.99], [2.2, 0.71, 8.47], [0.73, 2.53, 3.92], [8.23, 7.03, 0.83], [2.57, 10.17, 3.24], [7.22, 10.15, 1.75]], "Si": [[9.91, 5.36, 4.75], [0.72, 2.94, 2.31], [7.29, 10.32, 9.44], [3.02, 0.49, 7.07], [0.19, 0.24, 0.9], [3.12, 3.57, 0.73], [7.75, 3.66, 9.42], [9.13, 7.74, 6.64], [1.78, 6.58, 4.92], [10.33, 2.77, 7.91], [0.73, 0.55, 9.1], [4.49, 6.14, 4.6], [4.82, 9.41, 7.92], [6.53, 1.24, 4.44], [4.05, 6.37, 0.1]], "Y": [[1.37, 8.75, 7.72], [9.43, 8.92, 0.94], [9.23, 4.92, 0.78], [6.33, 8.97, 4.83], [5.17, 3.39, 6.93], [5.43, 3.58, 2.72], [0.55, 9.56, 3.97], [2.17, 3.45, 5.33], [3.82, 0.89, 2.89]], "Zr": [[9.41, 10.64, 6.7], [9.68, 1.89, 4.46], [6.66, 6.56, 1.97], [1.71, 4.77, 8.93], [4.17, 6.63, 7.67], [3.53, 8.56, 2.63], [7.34, 7.16, 9.63], [7.86, 1.19, 1.09]]}}, "density": {"method": "The volume that VASP's r²SCAN+rVV10 gave after the learned potential's quench.", "known_error": "It was 4% from the measured density (root mean square) in 45 oxide glasses and dense films.", "g_per_cm3": 3.75}, "thermal_conductivity": {"method": "Calculated by the harmonic theory of Allen and Feldman, in r²SCAN+rVV10 without spin, by our plane-wave PAW DFT code. That relaxed the cell's atoms again at its volume, to 0.003 eV/Å, and found its force constants by perturbation theory, at 500 eV and Γ. They were interpolated to 4×4×4 wavevectors, with the long-ranged forces of the Born charges. A mode's diffusivity sums its couplings to the others by the heat flux, and we gave that sum's delta function a Gaussian's standard deviation of 1.3 meV, which is four spacings of the lower half of the modes. The modes have Bose–Einstein statistics, and the structure is frozen at every temperature. Anharmonicity, the long free paths of sound waves, any electrons' heat and a film's interfaces are left out.", "known_error": "It usually reads low, and it failed its check on films. For about 55 bulk oxide glasses at room temperature, it gave a median 0.8 of the measured value, and 0.65 to 1.1 for eight in ten. About a quarter of those were measured as diffusivities, which we multiplied by our own heat capacities. For 19 oxide and nitride films the median was 0.8 too, but that range was 0.5 to 1.6, and it predicted the changes between one laboratory's films no better than assuming none. In–Zn and In–Ga–Zn oxides read 0.45 to 0.75, and no oxide of Hf or Zr could be checked. Other temperatures are nearly unchecked, and the cold values can be much lower still, as Si₃N₄'s was at 100 K.", "at_300_k_w_per_m_k": 0.745, "along_x_y_and_z_at_300_k_w_per_m_k": [0.737, 0.781, 0.716], "by_temperature_w_per_m_k": {"100 K": 0.408, "150 K": 0.545, "200 K": 0.636, "250 K": 0.699, "300 K": 0.745, "400 K": 0.805, "500 K": 0.842, "600 K": 0.866}}, "dielectric_response": {"method": "Perturbation theory in r²SCAN+rVV10 by our DFT code, on a shifted 2×2×2 mesh, with the ions' part from the harmonic modes at Γ. One soft mode can dominate that part in a cell.", "known_error": "These weren't themselves checked against measurements. In 356 oxide cells both constants were a median 2% above those of a method in VASP, whose static constant erred by about 25% against measured oxides. That one was 1.6 to 1.8 times too high for five of nine films with much La or Zr, and only 0.4 to 0.6 of the four highest measured constants, those of Nb₂O₅, SrTa₂O₆, LaLuO₃ and a bismuth borate.", "electronic_dielectric_constant": 3.13, "static_dielectric_constant": 10.5, "mean_born_charges_e": {"B": 2.11, "O": -2.02, "Si": 3.38, "Y": 3.76, "Zr": 4.8}}, "run_times": ["r²SCAN+rVV10 relaxation, perturbation theory with a field and Allen–Feldman sums in our DFT code (99 atoms): 527 s on 16 vCPUs (AMD EPYC)."]}